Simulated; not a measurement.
{"formula": "C5H3ClCuN2O2", "space_group": "Pc", "property": "refractive index and optical absorption", "method": {"name": "r²SCAN+rVV10 by independent particles, moved to HSE06's gap, without excitons, local fields, phonons or spin–orbit coupling", "program": "dft", "known_error": "We have no test on magnets, and in our tests on 54 other crystals with direct gaps over 1.2 eV, it missed the refractive index measured below the gap by 3% on average."}, "notes": ["The onsets share the error of HSE06's gap. In our tests on nine magnetic oxides of copper, HSE06's gap was always wider than the measured one, by 1.4 eV on average.", "Coordinates of k are in the reciprocal axes of the conventional cell.", "The remaining notes are on the crystal's structure and ground state.", "Another structure of this formula may hold other molecules, as an isomer does, and then isn't a form of the same compound.", "r²SCAN binds monovalent Cu in oxides too weakly against divalent Cu and the metal, by about 0.1 eV for each Cu atom in our test against measurement. So it makes Cu₂O unstable against CuO and Cu, though the real one is stable. r²SCAN binds monovalent Cu in halides too weakly against divalent Cu and the metal, by 0.3 to 0.5 eV for each Cu atom in our tests against measurement. So it makes the real CuCl, CuBr and CuI unstable, and halides with less Cu too stable.", "Without a U, the gap in r²SCAN+rVV10 of a compound with moments on an open d shell can be several times too narrow.", "r²SCAN+rVV10 can choose the wrong magnetic order, or give one to a crystal that really has none."], "caution": "Some of these results are doubtful; see the notes after them.", "structure": {"cell": {"a": 6.897, "b": 10.375, "c": 9.583, "beta": 107.2}, "sites": [["Cu", "2a", 0, 0.2078, 0], ["Cu", "2a", 0.4452, 0.2798, 0.4653], ["C", "2a", 0.0453, 0.2732, 0.7296], ["C", "2a", 0.1249, 0.2929, 0.6149], ["C", "2a", 0.33, 0.1624, 0.8559], ["C", "2a", 0.4089, 0.1804, 0.739], ["C", "2a", 0.6079, 0.3711, 0.2204], ["C", "2a", 0.6921, 0.0766, 0.4354], ["C", "2a", 0.7117, 0.1755, 0.327], ["C", "2a", 0.7265, 0.3507, 0.1271], ["C", "2a", 0.8307, 0.1558, 0.2361], ["C", "2a", 0.8438, 0.3241, 0.7316], ["O", "2a", 0.5815, 0.1102, 0.5149], ["O", "2a", 0.7285, 0.3726, 0.6197], ["O", "2a", 0.7776, 0.0287, 0.9391], ["O", "2a", 0.8057, 0.3118, 0.8535], ["N", "2a", 0.1492, 0.2095, 0.8503], ["N", "2a", 0.3082, 0.2468, 0.6205], ["N", "2a", 0.6021, 0.2831, 0.3196], ["N", "2a", 0.8382, 0.2443, 0.1367], ["H", "2a", 0.0448, 0.3491, 0.5202], ["H", "2a", 0.4117, 0.1087, 0.9523], ["H", "2a", 0.5536, 0.1397, 0.7419], ["H", "2a", 0.5173, 0.4572, 0.2135], ["H", "2a", 0.7295, 0.4204, 0.0443], ["H", "2a", 0.9195, 0.069, 0.2427], ["Cl", "2a", 0.2389, 0.0991, 0.1644], ["Cl", "2a", 0.2608, 0.4553, 0.3769]], "relaxed_in": "r²SCAN+rVV10", "starting_structure": "a measured one from the Crystallography Open Database"}, "values": {"refractive_index_at_long_wavelengths": 1.8, "electronic_permittivity": 3.25, "refractive_index_at_589_nm": 1.85, "refractive_index_at_589_nm_by_polarisation": {"at 48° from a": 1.79, "along b": 1.82, "at 30° from c": 1.95}, "birefringence_at_long_wavelengths": 0.15, "birefringence_at_589_nm": 0.16, "abbe_number": 22, "onset_of_direct_absorption_at_1_per_μm_eV": 3.51, "onset_above_band_gap_eV": 0.06, "onset_of_direct_absorption_at_10_per_μm_eV": 4.36, "direct_absorption_at_589_nm_per_μm": 0, "efficiency_of_an_ideal_solar_cell_0.5_μm_thick_by_direct_absorption_percent": 0.6}, "ground_state": {"method": "r²SCAN+rVV10", "program": "dft", "energy_above_hull_meV_per_atom": 222, "magnetic_order": "antiferromagnetic", "kind_of_order_is_decided_in_this_method": false}, "notes_on_the_results": {"notes": ["Every transition is moved up by 1.85 eV, which makes the least direct gap 3.51 eV, as in HSE06. The band gap in HSE06 is 3.45 eV, and without phonons nothing is absorbed between the two.", "The transition across r²SCAN+rVV10's least direct gap, at the zone-boundary point k = (0, 0.5, 0.5), is forbidden or nearly so: its Kane energy 2|p|²/m is under 0.01 eV. The first transition at that point whose mean Kane energy is 1 eV or more lies 2.57 eV higher.", "The polarisations' onsets lie close together: their spread, from where one reaches 1 per μm to where all do, is 0.04 eV.", "Up to 11 eV, the mean ε₂, smoothed by 0.1 eV, has peaks of 4.1 at 6.2 eV, 2.0 at 8.2 eV and 3.2 at 9.2 eV.", "The shift exceeds the gap that it corrects, so the strength of the absorption near the edge is uncertain. Where that absorption is strong, the index is uncertain too, even at long wavelengths. In a magnet one shift for all transitions is crude, and those within an ion's own shell, which colour many such crystals, are missing. Local fields would lower the index and the absorption most for light polarised perpendicular to its layers. In our tests on four layered semiconductors, that index less the one within the layers was 0.2 to 0.6 too high, so a large birefringence may be half the real one, and a small one many times too small or of the wrong sign.", "The remaining notes are on the crystal's structure and ground state.", "Another structure of this formula, a measured one (COD 4305661) in space group Pbcm, lies 22 meV per atom below the crystal.", "The magnetic order is undecided, since the lowest states are too close to rank with confidence.", "The gap depends on the order: in r²SCAN+rVV10 and on the same k-points, another state, with a net moment of 0.5 μB per formula unit, has a gap that is 0.06 eV narrower."]}, "run_times": {"this_property": ["HSE06 single point with band energies (56 atoms, 12 k-points, bands at 7 k-points, spin-polarised): 2.2 min on 32 vCPUs (AMD EPYC).", "r²SCAN+rVV10 single point with independent-particle optics (56 atoms, 60 k-points, 291 bands, k·p interpolation between the k-points, spin-polarised): 5.8 min on 16 vCPUs (AMD EPYC).", "r²SCAN+rVV10 single point with independent-particle optics (56 atoms, 60 k-points, 1 k-point for the optics, 76 empty bands, spin-polarised): 5.5 min on 16 vCPUs (AMD EPYC).", "Together these used 4.2 vCPU-hours."]}}